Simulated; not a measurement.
{"formula": "Sr5Fe3W2O15", "space_group": "I4/m", "property": "relaxed structure and formation energy", "method": {"name": "r²SCAN+U (U = 2.5 eV on Fe and 3 eV on W)", "program": "dft", "known_error": "On oxides and halides with a U in our tests, it missed measured formation enthalpies by 0.03 eV per atom and volumes by 1% on average. Its competing phases and elements may have used any of our builds. Put on one zero, their energies agreed within 0.13 meV per atom in nine of ten, but about one magnetic run in fifty ended in another state."}, "notes": ["The values with spin–orbit coupling rest on a further run, with no atom moved and the spins started along c. All the others leave it out.", "The hull is built from a list of measured and predicted phases of these elements, in the same method. Most of those were relaxed by a learned potential and then loosely by DFT, which in a few left the potential's cell as it was.", "The energies of the metals with a U, and of O₂, F₂ and Cl₂, each have a shift that is fitted to measured formation enthalpies.", "A label such as Sr1 counts that element's sites, in the structure's order.", "The formation energy is relative to fcc Sr (ferromagnetic in r²SCAN, unlike the real metal; the moments lower that metal by about 8 meV per Sr atom), Fe's fitted energy, W's fitted energy and O₂'s fitted energy.", "Our list of phases has no other structure of this formula, so none was compared.", "The formation energy isn't corrected for spin–orbit coupling.", "r²SCAN+U can choose the wrong magnetic order, or give one to a crystal that really has none."], "caution": "Some of these results are doubtful; see the notes after them.", "values": {"formation_energy_eV_per_atom": -2.628, "energy_above_hull_meV_per_atom": 8, "band_gap_eV": 0.0, "states_at_fermi_level_per_eV_per_atom": 0.11, "unenhanced_sommerfeld_coefficient_mJ_per_K2_per_mol_of_atoms": 0.27, "density_g_per_cm3": 6.5, "volume_Å3_per_atom": 12.39, "magnetic_order": "ferrimagnetic", "kind_of_order_is_decided_in_this_method": false, "net_moment_μB_per_formula_unit": 9.0, "band_gap_with_spin_orbit_eV": 0.0, "states_at_fermi_level_with_spin_orbit_per_eV_per_atom": 0.11, "dimensions_of_bonding": 3, "is_polar": false, "nearest_neighbours_Å": {"W–O": 1.9, "Fe–O": 1.93, "Sr–O": 2.55}, "neighbours": {"Sr1 and Sr2": "12 O at 2.55 to 3.13 Å [SrO₁₂ cuboctahedron]", "Fe1 and Fe2": "6 O at 1.95 to 2.05 Å [FeO₆ octahedron]", "Fe3": "6 O at 1.93 to 2.11 Å [FeO₆ octahedron, angles 87 to 94°]", "W": "6 O at 1.90 to 1.94 Å [WO₆ octahedron]", "O1 and O3": "2 Fe at 1.93 to 2.05 Å (169 to 180° apart) and 4 Sr at 2.55 to 2.83 Å", "O2, O4, O5 and O6": "1 W at 1.90 to 1.94 Å, 1 Fe at 2.05 to 2.11 Å (W–O–Fe 161 to 166°) and 4 Sr (2 at 2.61 to 2.72 and 2 at 2.99 to 3.13 Å)", "O7": "1 W at 1.92 Å, 1 Fe at 2.08 Å (W–O–Fe 178°) and 4 Sr (2 at 2.77, 1 at 2.82 and 1 at 2.90 Å)"}, "shortest_distances_of_other_pairs_Å": {"Sr–Fe": 3.28, "Sr–W": 3.43, "Sr–Sr": 3.77, "Fe–W": 3.9, "Fe–Fe": 3.93}, "lowest_mixture_of_other_formulas": [{"formula": "Sr3Fe2WO9", "space_group": "C2/m", "share_of_atoms": 0.6, "formation_energy_eV_per_atom": -2.608, "structure_is_by_analogy": true}, {"formula": "Sr2FeWO6", "space_group": "P2_1/c", "share_of_atoms": 0.4, "formation_energy_eV_per_atom": -2.675}], "energy_above_that_mixture_meV_per_atom": 8}, "structure": {"cell": {"a": 12.448, "c": 7.999}, "sites": [["Sr", "4d", 0, 0.5, 0.25], ["Sr", "16i", 0.095, 0.1922, 0.2387], ["Fe", "2a", 0, 0, 0], ["Fe", "2b", 0, 0, 0.5], ["Fe", "8h", 0.1029, 0.7018, 0], ["W", "8h", 0.2003, 0.4005, 0], ["O", "4e", 0, 0, 0.2558], ["O", "8h", 0.0632, 0.333, 0], ["O", "8h", 0.0671, 0.853, 0], ["O", "8h", 0.1293, 0.5389, 0], ["O", "8h", 0.272, 0.2651, 0], ["O", "8h", 0.3372, 0.473, 0], ["O", "16i", 0.0989, 0.6989, 0.2599]], "relaxed_in": "r²SCAN+U (U = 2.5 eV on Fe and 3 eV on W)", "before_relaxation": {"source": "a guess, made by putting other elements into another crystal's structure, and relaxing or resizing it with learned potentials", "space_group": "I4/m", "cell": {"a": 12.495, "c": 7.9}, "sites": [["Sr", "4d", 0, 0.5, 0.25], ["Sr", "16i", 0.0983, 0.1963, 0.2448], ["Fe", "2a", 0, 0, 0], ["Fe", "2b", 0, 0, 0.5], ["Fe", "8h", 0.0994, 0.6993, 0], ["W", "8h", 0.1979, 0.4012, 0], ["O", "4e", 0, 0, 0.259], ["O", "8h", 0.0506, 0.3531, 0], ["O", "8h", 0.0526, 0.8437, 0], ["O", "8h", 0.1481, 0.5485, 0], ["O", "8h", 0.2489, 0.2549, 0], ["O", "8h", 0.3416, 0.4528, 0], ["O", "16i", 0.0995, 0.6966, 0.2551]]}}, "notes_on_the_results": {"notes": ["DFT reaches this structure both by itself and after a learned potential has taken the relaxation's first steps. No distortion of lower symmetry was looked for, except any that an order of spins or orbitals brings, so the crystal may be unstable against one.", "The states at the Fermi level are averaged over about 0.1 eV. Its bands overlap so little that this average may be what gives it most of them, so they and the Sommerfeld coefficient are only rough.", "Through its 12 O, Sr1 shares faces with 6 Sr, 4 Fe and 4 W, and corners with 12 Sr. Through its 12 O, Sr2 shares faces with 6 Sr, 5 Fe and 3 W, and corners with 12 Sr. Through its 6 O, Fe1 shares faces with 8 Sr, and corners with 6 Fe (Fe–O–Fe 169 to 180°). Through its 6 O, Fe2 shares faces with 8 Sr, and corners with 2 Fe (Fe–O–Fe 180°) and 4 W. Through its 6 O, Fe3 shares faces with 8 Sr, and corners with 1 Fe (Fe–O–Fe 169°) and 5 W. Through its 6 O, W shares faces with 8 Sr, and corners with 6 Fe.", "The relaxed crystal is itself among the listed phases, one built by analogy with a form of Ba₅Fe₃W₂O₁₅.", "The magnetic order is undecided, since the lowest states are too close to rank with confidence.", "Occupations of the d shells' natural orbitals, out of 1 for each spin, with U = 2.5 eV on Fe and 3 eV on W: Fe1, majority 1.00 × 3, 0.99 × 2 and minority 0.28, 0.27, 0.10 × 3; Fe2, majority 1.00 × 3, 0.99, 0.98 and minority 0.29, 0.20, 0.12 × 2, 0.08; Fe3, majority 1.00 × 3, 0.99 × 2 and minority 0.48, 0.21, 0.13, 0.08 × 2; W, majority 0.41, 0.39, 0.38, 0.36, 0.34 and minority 0.40 × 2, 0.34 × 2, 0.33.", "The electrons with a U may settle in several states, and this is the lowest that a search found in this cell.", "Any gap is under 0.05 eV, as the valence and conduction bands touch or nearly do.", "With spin–orbit coupling it has no gap, as the valence and conduction bands, of both spins together, touch. Without it there is none, as they touch.", "The crystal comes out as a metal with its U, which suits insulators: a U favours moments, and an order of charges or orbitals that would open a gap can be missed."]}, "run_times": {"relaxation_and_ground_state": ["The learned potential PET-OMat, first guess at the structure, which DFT may not use (50 atoms): 13 s on 4 vCPUs (AMD EPYC).", "r²SCAN+U single point, 21 runs (spin-polarised): from 11 s (50 atoms, 3×3×3 k-mesh, light settings) to 2.2 min (50 atoms, 72 k-points) on 16 vCPUs, summing to 17 min.", "r²SCAN+U search for the lowest filling of the orbitals, 2 runs (50 atoms, 2×2×2 k-mesh, spin-polarised, light settings): 6.2 to 47 min each on 16 vCPUs.", "r²SCAN+U search for the lowest filling of the orbitals (50 atoms, 2×2×2 k-mesh, spin-polarised, light settings): 92 s on 4 vCPUs (AMD EPYC).", "r²SCAN+U relaxation, 5 runs (50 atoms, spin-polarised): from 49 s (81 k-points, 3 steps) to 8.8 min (81 k-points, 8 steps) on 16 vCPUs (AMD EPYC), summing to 13 min.", "r²SCAN+U single point, 6 runs (50 atoms): from 45 s (32 k-points, light settings) to 12 min (32 k-points, spin-polarised, light settings) on 16 vCPUs, summing to 27 min.", "r²SCAN+U single point with band energies, 4 runs (50 atoms, 160 k-points, spin-polarised): from 62 s (bands at 30 k-points) to 2.1 min (bands at 35 k-points) on 16 vCPUs (AMD EPYC), summing to 5.9 min.", "r²SCAN+U single point with density of states (50 atoms, 45 k-points, 360-point k-mesh for the density of states, spin-polarised): 2.1 min on 16 vCPUs (AMD EPYC).", "r²SCAN+U+SOC single point with density of states (50 atoms, 45 k-points, 360-point k-mesh for the density of states): 27 min on 32 vCPUs (Intel Xeon).", "r²SCAN+U+SOC single point with band energies (50 atoms, 45 k-points, bands at 14 k-points): 80 s on 16 vCPUs (AMD EPYC).", "Together these used 46 vCPU-hours."]}}